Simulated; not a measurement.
{"formula": "C6H12O6", "space_group": "P-1", "property": "relaxed structure and formation energy", "method": {"name": "r²SCAN+rVV10", "program": "dft", "known_error": "On molecular and organic crystals with hydrogen in our tests, none with a Hubbard U, it put 14 formation energies 0.1 eV per atom below their measured enthalpies, and made volumes 5% too small, on average. Its competing phases and elements may have used any of our builds. Put on one zero, their energies agreed within 0.13 meV per atom in nine of ten, but about one magnetic run in fifty ended in another state."}, "notes": ["The hull is built from a list of measured and predicted phases of these elements, in the same method. Most of those were relaxed by a learned potential and then loosely by DFT, which in a few left the potential's cell as it was.", "The formation energy leaves out zero-point energy, which matters with so much hydrogen.", "The cohesive energy is relative to free atoms, and not to free molecules.", "An organic compound can lie far above the hull and still keep, since its bonds change only over high barriers.", "The groups are judged by their atoms' distances, and leave out bonds to metals.", "A label such as C1 counts that element's sites, in the structure's order.", "The formation energy is relative to graphite, H₂ molecules and O₂ molecules.", "In a crystal of molecules, the gap in r²SCAN+rVV10 was typically 35 to 45% narrower than by G₀W₀ in our tests."], "structure": {"cell": {"a": 6.659, "b": 6.614, "c": 8.458, "alpha": 94.16, "beta": 100.94, "gamma": 97.83}, "sites": [["C", "2i", 0.0413, 0.1673, 0.4026], ["C", "2i", 0.1201, 0.8283, 0.4921], ["C", "2i", 0.2106, 0.0442, 0.4676], ["C", "2i", 0.2795, 0.4357, 0.9976], ["C", "2i", 0.3938, 0.6368, 0.0905], ["C", "2i", 0.4263, 0.2798, 0.9849], ["H", "2i", -0.0059, 0.3013, 0.0021], ["H", "2i", 0.0375, 0.9042, 0.7181], ["H", "2i", 0.0459, 0.7457, 0.3733], ["H", "2i", 0.1423, 0.3786, 0.2762], ["H", "2i", 0.2074, 0.4657, 0.8751], ["H", "2i", 0.2447, 0.581, 0.52], ["H", "2i", 0.2927, 0.8754, 0.193], ["H", "2i", 0.3002, 0.1203, 0.584], ["H", "2i", 0.2914, -0.0068, 0.959], ["H", "2i", 0.4528, 0.6101, 0.2167], ["H", "2i", 0.4726, 0.1317, 0.3905], ["H", "2i", 0.489, 0.2437, 0.1078], ["O", "2i", 0.1245, 0.354, 0.0787], ["O", "2i", 0.1318, 0.3711, 0.3902], ["O", "2i", 0.254, 0.783, 0.0899], ["O", "2i", 0.2831, 0.7254, 0.565], ["O", "2i", 0.3183, 0.0998, 0.8886], ["O", "2i", 0.3445, 0.0326, 0.3555]], "relaxed_in": "r²SCAN+rVV10", "before_relaxation": {"source": "a measured one from the Crystallography Open Database", "space_group": "P-1", "cell": {"a": 6.718, "b": 6.764, "c": 8.622, "alpha": 95.36, "beta": 99.69, "gamma": 98.88}, "sites": [["C", "2i", 0.0426, 0.1627, 0.4048], ["C", "2i", 0.1156, 0.8315, 0.4881], ["C", "2i", 0.2089, 0.0448, 0.4659], ["C", "2i", 0.2808, 0.4359, 0.9995], ["C", "2i", 0.3959, 0.6365, 0.0888], ["C", "2i", 0.4244, 0.2832, 0.9872], ["H", "2i", 0.019, 0.314, 0.0173], ["H", "2i", 0.0285, 0.9019, 0.7035], ["H", "2i", 0.0478, 0.756, 0.3824], ["H", "2i", 0.142, 0.371, 0.2983], ["H", "2i", 0.2161, 0.4573, 0.8905], ["H", "2i", 0.245, 0.609, 0.5258], ["H", "2i", 0.289, 0.857, 0.1728], ["H", "2i", 0.2899, 0.1158, 0.5695], ["H", "2i", 0.296, 0.017, 0.9534], ["H", "2i", 0.4484, 0.6173, 0.201], ["H", "2i", 0.452, 0.111, 0.3866], ["H", "2i", 0.4775, 0.2509, 0.0957], ["O", "2i", 0.1251, 0.3593, 0.0822], ["O", "2i", 0.1352, 0.3646, 0.3942], ["O", "2i", 0.2576, 0.7788, 0.0874], ["O", "2i", 0.2772, 0.7333, 0.5569], ["O", "2i", 0.3143, 0.1036, 0.8919], ["O", "2i", 0.3418, 0.0324, 0.3531]]}}, "values": {"formation_energy_eV_per_atom": -0.614, "energy_above_hull_meV_per_atom": 187, "cohesive_energy_eV_per_atom": 4.42, "band_gap_eV": 5.78, "gap_is_direct": false, "least_direct_gap_eV": 5.87, "density_g_per_cm3": 1.66, "volume_Å3_per_atom": 7.51, "magnetic_order": "none", "covalent_groups_of_non_metals_per_formula_unit": {"C6H12O6": 1}, "dimensions_of_bonding": 0, "is_polar": false, "nearest_neighbours_Å": {"H–O": 0.98, "C–H": 1.1}, "neighbours": {"C1, C2, C3, C4, C5 and C6": "1 H at 1.10 Å, 1 O at 1.41 to 1.43 Å and 2 C at 1.52 to 1.53 Å", "H1, H4, H6, H7 and H11": "1 O at 0.98 to 1.00 Å, facing 1 O at 1.61 to 1.73 Å (O–H···O 160 to 177°)", "H2, H3, H5, H8, H10 and H12": "1 C at 1.10 Å", "H9": "1 O at 0.98 Å, facing 1 O at 1.86 Å (O–H···O 176°)", "O1, O2, O3, O4, O5 and O6": "1 H at 0.98 to 1.00 Å and 1 C at 1.41 to 1.43 Å"}, "lowest_mixture_of_other_formulas": [{"formula": "H2O", "space_group": "R-3", "share_of_atoms": 0.75, "formation_energy_eV_per_atom": -1.067, "structure_is_from": "the Materials Project"}, {"formula": "C", "share_of_atoms": 0.25}], "energy_above_that_mixture_meV_per_atom": 187}, "measured": ["Measured at 180 K: a = 6.718 Å, b = 6.764 Å, c = 8.622 Å, α = 95.36°, β = 99.69° and γ = 98.88° (Day et al., Crystal Growth & Design, 2006; COD 4508769). The relaxed volume is 4.8% smaller. In the measured cell, the relaxed fractional coordinates put every atom but H within 0.10 Å of its measured place, and every H within 0.21 Å. A measured place of H is often rough, above all where it was found with X-rays, which hardly see H and put it too near the atom that it is bonded to.", "Measured: volume 7.89 Å³/atom (180 K, diffraction)."], "notes_on_the_results": {"notes": ["DFT reaches this structure both by itself and after a learned potential has taken the relaxation's first steps. No distortion of lower symmetry was looked for, except any that an order of spins or orbitals brings, so the crystal may be unstable against one.", "The strongest bonds, judged by their lengths, form separate C₆H₁₂O₆ groups, and the shortest contact between those is H–O at 1.61 Å. Between atoms other than H it is O–O at 2.61 Å.", "Another structure of this formula, a measured one (COD 5000199) in space group P2_12_12_1, made of separate C₃H₆O₃ molecules, lies 37 meV per atom below the crystal. That structure has a formation energy of −0.651 eV per atom and 8.6 Å³ per atom, and is listed with 48 atoms in its primitive cell. On its own mesh of k-points, that structure's gap is 5.5 eV in r²SCAN+rVV10.", "The relaxed crystal is itself among the listed phases, and the Materials Project or the COD lists a sample in its space group.", "No moments survive from a start with parallel spins.", "The band gap is indirect, from the zone-boundary point k = (0.5, 0, 0) to a point near k = (0.09, 0.26, −0.37). The least direct gap lies at a point near k = (0.15, 0.25, −0.42). Here k is in the reciprocal axes of the conventional cell."]}, "run_times": {"relaxation_and_ground_state": ["The learned potential PET-MAD, first guess at the structure, which DFT may not use (48 atoms): 22 s on 4 vCPUs (AMD EPYC).", "r²SCAN+rVV10 single point, 2 runs (48 atoms, 30 k-points, spin-polarised): 11 to 14 s each on 16 vCPUs (Intel Xeon).", "r²SCAN+rVV10 relaxation, 4 runs (48 atoms): from 19 s (120 k-points, 2 steps) to 24 s (18 k-points, 9 steps) on 16 vCPUs (Intel Xeon), summing to 86 s.", "r²SCAN+rVV10 single point with band energies, 3 runs (48 atoms, 30 k-points): from 12 s (bands at 30 k-points) to 19 s (bands at 113 k-points) on 16 vCPUs (Intel Xeon), summing to 46 s.", "Together these used 43 vCPU-minutes."]}}